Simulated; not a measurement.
{"material": "amorphous Ge₄₉Te₂₈Se₂₃", "nominal_atomic_percent": {"Ge": 49.0, "Se": 23.0, "Te": 28.0}, "how_its_cells_were_made": "A learned potential (a NEP) cooled 6 melts of about 100 atoms (starting temperature 1200 K) at 0.7 to 2.1 K/ps, under 0.3 GPa, and another, PET-MAD, annealed them. VASP, in r²SCAN+rVV10 without spin, then relaxed each glass's atoms and volume at 0 K. The melts were cooled under a load, which was chosen to bring six trial glasses near their measured densities. So fast a quench leaves more disorder than a real glass has, and the composition may really crystallise or unmix.", "cell": "Number 6 of 6. One cell's values scatter about the glass's.", "atoms_in_the_cell": {"Ge": 49, "Se": 23, "Te": 28}, "structure": {"method": "A learned potential's quench, last relaxed in r²SCAN+rVV10 by our DFT code.", "cubic_cell_side_angstrom": 14.203, "positions_angstrom": {"Ge": [[4.07, 1.86, 7.33], [2.09, 13.19, 14.04], [9.93, 11.71, 7.21], [1.55, 3.17, 7.0], [0.8, 11.26, 9.33], [1.54, 12.04, 5.81], [4.28, 11.86, 4.66], [8.13, 11.12, 1.58], [9.09, 2.79, 8.03], [5.34, 2.46, 1.19], [0.05, 7.37, 13.81], [6.47, 12.79, 5.57], [11.16, 11.45, 12.84], [3.56, 5.73, 14.03], [13.23, 10.38, 1.8], [12.39, 0.54, 6.92], [1.22, 0.94, 3.58], [11.02, 8.97, 13.02], [5.08, 5.72, 6.35], [0.38, 6.46, 5.14], [13.98, 8.98, 6.63], [12.93, 0.15, 0.96], [9.17, 8.89, 10.21], [6.11, 7.71, 8.39], [3.37, 5.41, 9.51], [8.85, 9.21, 3.26], [4.18, 12.36, 10.83], [7.68, 6.78, 0.52], [13.74, 3.52, 12.43], [2.25, 6.79, 3.35], [9.67, 7.47, 6.91], [12.37, 13.64, 4.69], [10.85, 4.17, 9.45], [11.77, 5.09, 11.66], [4.24, 13.03, 1.13], [8.96, 1.02, 14.03], [7.55, 11.16, 7.07], [5.46, 1.22, 11.78], [14.2, 4.07, 8.76], [11.9, 4.66, 5.23], [0.28, 11.37, 13.78], [10.34, 0.17, 11.29], [11.43, 4.29, 1.27], [3.18, 8.94, 7.58], [5.44, 5.59, 2.75], [10.6, 11.95, 4.85], [7.86, 4.63, 13.29], [7.11, 2.37, 4.81], [3.05, 8.71, 12.97]], "Se": [[12.17, 8.28, 0.81], [0.21, 12.78, 3.64], [10.79, 2.17, 6.3], [12.63, 6.62, 3.71], [8.69, 6.87, 2.74], [3.09, 4.8, 2.14], [9.23, 12.18, 11.67], [2.76, 6.1, 7.3], [1.02, 8.76, 8.87], [12.67, 2.48, 9.74], [5.94, 0.21, 0.06], [4.92, 3.79, 13.31], [8.44, 6.74, 9.03], [5.32, 7.36, 0.88], [1.21, 5.18, 10.59], [1.16, 9.98, 12.0], [1.97, 9.52, 5.35], [0.22, 3.92, 5.01], [13.11, 12.61, 12.15], [10.33, 5.53, 13.57], [13.67, 11.5, 7.04], [6.21, 13.5, 10.44], [4.49, 7.29, 4.37]], "Te": [[11.92, 1.41, 3.09], [6.76, 10.22, 9.37], [8.1, 3.11, 1.33], [14.05, 4.84, 0.68], [2.52, 0.01, 11.67], [12.11, 7.67, 11.04], [11.35, 9.5, 4.23], [5.1, 10.83, 2.26], [5.12, 3.5, 9.24], [10.89, 11.96, 1.19], [4.5, 3.34, 5.05], [11.63, 2.09, 13.74], [8.3, 4.47, 6.03], [8.44, 13.03, 3.72], [3.4, 11.88, 8.35], [8.31, 2.02, 11.51], [8.38, 9.0, 13.43], [0.74, 0.68, 7.42], [7.51, 8.91, 5.66], [1.38, 1.32, 0.83], [3.89, 0.1, 3.46], [1.73, 8.66, 1.47], [12.35, 5.8, 7.82], [10.96, 9.57, 8.2], [6.83, 0.75, 7.06], [4.63, 7.36, 10.69], [4.87, 10.74, 12.75], [11.19, 13.35, 8.84]]}}, "density": {"method": "The volume that VASP's r²SCAN+rVV10 gave after the learned potential's quench.", "known_error": "It was about 4% under the measured density in 32 chalcogenide glasses and films.", "g_per_cm3": 5.19}, "thermal_conductivity": {"method": "Calculated by the harmonic theory of Allen and Feldman, in r²SCAN+rVV10 without spin, by our plane-wave PAW DFT code. That relaxed the cell's atoms again at its volume, to 0.003 eV/Å, and found its force constants by perturbation theory, at 300 eV and Γ. They were interpolated to 4×4×4 wavevectors, with the long-ranged forces of the Born charges. A mode's diffusivity sums its couplings to the others by the heat flux, and we gave that sum's delta function a Gaussian's standard deviation of 0.37 meV, which is four spacings of the lower half of the modes. The modes have Bose–Einstein statistics, and the structure is frozen at every temperature. Anharmonicity, the long free paths of sound waves, any electrons' heat and a film's interfaces are left out.", "known_error": "It usually reads low, and it failed its check on changes. For about 35 chalcogenide glasses and films at room temperature, it gave a median of about 0.75 of the measured value, and 0.6 to 1.15 for eight in ten. Most bulk selenides read about 0.7, as did Ge₂Sb₂Te₅, the best-measured film, while one laboratory's films and two Te-rich glasses mostly read high. It followed the changes among bulk Ge–Ga–Se glasses, but among like tellurides it did worse than assuming none. Other temperatures are unchecked, and many such glasses soften or crystallise below 600 K.", "at_300_k_w_per_m_k": 0.174, "along_x_y_and_z_at_300_k_w_per_m_k": [0.174, 0.177, 0.171], "by_temperature_w_per_m_k": {"100 K": 0.158, "150 K": 0.167, "200 K": 0.171, "250 K": 0.173, "300 K": 0.174, "400 K": 0.175, "500 K": 0.176, "600 K": 0.176}}, "dielectric_response": {"method": "Perturbation theory in r²SCAN+rVV10 by our DFT code, on one shifted k-point, with the ions' part from the harmonic modes at Γ. One soft mode can dominate that part in a cell.", "known_error": "These weren't checked against measurements, and defect levels in a quenched cell's gap can inflate them. In 99 chalcogenide cells the electronic constant was a median 6% above that of a method in VASP, and the static one 9%. In this cell, the program warned that the k-points may be too few for this response.", "electronic_dielectric_constant": 15.6, "static_dielectric_constant": 29.2, "mean_born_charges_e": {"Ge": 2.19, "Se": -2.3, "Te": -1.94}}, "notes_on_the_results": {"remarks": ["1 of the 6 melts showed Bragg peaks at first, and ended amorphous only when cooled again, faster."]}, "run_times": ["r²SCAN+rVV10 relaxation, perturbation theory with a field and Allen–Feldman sums in our DFT code (100 atoms): 985 s on 16 vCPUs (AMD EPYC)."]}